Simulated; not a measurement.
{"formula": "SrSc2(SeO3)4", "space_group": "P-1", "property": "electric field gradients and quadrupole couplings", "method": {"name": "r²SCAN", "program": "dft", "known_error": "In our tests on 74 crystals, 83 quadrupole couplings of various elements lay typically 10% from the measured ones, and within 25% four times in five, though small ones can be far off."}, "notes": ["The gradients are for atoms at rest. Vzz is the tensor's principal value of largest size. A coupling is the size of eQVzz/h, for the isotope's tabulated quadrupole moment Q (Stone, IAEA, INDC(NDS)-0833, 2021). A site's number counts its element's sites in the structure's order.", "The remaining notes are on the crystal's structure and ground state.", "The gap in r²SCAN is typically 20 to 30% too narrow, by our tests."], "caution": "Some of these results are doubtful; see the notes after them.", "structure": {"cell": {"a": 5.323, "b": 7.026, "c": 7.769, "alpha": 85.86, "beta": 89.14, "gamma": 84.6}, "sites": [["Sr", "1a", 0, 0, 0], ["Sc", "1b", 0, 0, 0.5], ["Sc", "1e", 0.5, 0.5, 0], ["Se", "2i", 0.0111, 0.5472, 0.7337], ["Se", "2i", 0.478, 0.1924, 0.6921], ["O", "2i", 0.023, 0.7098, 0.5642], ["O", "2i", 0.1489, 0.6528, 0.8983], ["O", "2i", 0.2365, 0.9385, 0.2835], ["O", "2i", 0.2837, 0.0168, 0.6795], ["O", "2i", 0.3016, 0.4285, 0.2198], ["O", "2i", 0.4161, 0.2388, 0.9029]], "relaxed_in": "r²SCAN", "starting_structure": "a guess, made by putting other elements into another crystal's structure, and relaxing or resizing it with learned potentials"}, "values": {"sites": {"Sr": {"Vzz_1e21_V_per_m2": -5.98, "asymmetry": 0.89, "isotope": "87Sr", "quadrupole_coupling_size_MHz": 44.1, "highest_NQR_line_MHz": 6.86}, "Sc1": {"Vzz_1e21_V_per_m2": 2.24, "asymmetry": 0.22, "Vzz_axis": "at 85° to its shortest bond (to O)", "isotope": "45Sc", "quadrupole_coupling_size_MHz": 11.9, "highest_NQR_line_MHz": 2.54}, "Sc2": {"Vzz_1e21_V_per_m2": -3.46, "asymmetry": 0.96, "Vzz_axis": "towards a neighbouring O", "isotope": "45Sc", "quadrupole_coupling_size_MHz": 18.4, "highest_NQR_line_MHz": 3.56}, "Se1": {"Vzz_1e21_V_per_m2": -35.9, "asymmetry": 0.09}, "Se2": {"Vzz_1e21_V_per_m2": -35.3, "asymmetry": 0.04}, "O1": {"Vzz_1e21_V_per_m2": 13.7, "asymmetry": 0.04, "isotope": "17O", "quadrupole_coupling_size_MHz": 8.51, "highest_NQR_line_MHz": 2.55}, "O2": {"Vzz_1e21_V_per_m2": 13.3, "asymmetry": 0.22, "isotope": "17O", "quadrupole_coupling_size_MHz": 8.26, "highest_NQR_line_MHz": 2.45}, "O3": {"Vzz_1e21_V_per_m2": 13.3, "asymmetry": 0.24, "isotope": "17O", "quadrupole_coupling_size_MHz": 8.21, "highest_NQR_line_MHz": 2.44}, "O4": {"Vzz_1e21_V_per_m2": 13.3, "asymmetry": 0.15, "isotope": "17O", "quadrupole_coupling_size_MHz": 8.24, "highest_NQR_line_MHz": 2.46}, "O5": {"Vzz_1e21_V_per_m2": 13.7, "asymmetry": 0.06, "isotope": "17O", "quadrupole_coupling_size_MHz": 8.48, "highest_NQR_line_MHz": 2.54}, "O6": {"Vzz_1e21_V_per_m2": 13.4, "asymmetry": 0.09, "isotope": "17O", "quadrupole_coupling_size_MHz": 8.29, "highest_NQR_line_MHz": 2.48}}}, "ground_state": {"method": "r²SCAN", "program": "dft", "energy_above_hull_meV_per_atom": 2, "magnetic_order": "none"}, "notes_on_the_results": {"notes": ["Where the asymmetry is near 1, Vzz's sign and axis say little."]}, "run_times": {"this_property": ["r²SCAN single point with electric field gradients (19 atoms, 144 k-points): 15 s on 16 vCPUs (AMD EPYC)."]}}